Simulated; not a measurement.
{"formula": "K3AlTe3", "space_group": "P2_1/c", "property": "spin–orbit splittings at the band edges", "method": {"name": "r²SCAN with spin–orbit coupling", "program": "dft", "known_error": "In our tests on 11 semiconductors with no atom heavier than tellurium, r²SCAN's split-off energies were typically 5% under the measured ones (in Carrier and Wei, arXiv:cond-mat/0403409), while its gaps are usually too narrow, and its spin splittings have had only one test against measurement (Sakano et al., arXiv:1205.3005)."}, "notes": ["The bands, and so the gap, were made self-consistent with spin–orbit coupling, with no atom moved.", "The crystal has an inversion, which with time reversal keeps every level twofold, so no band's spins are split.", "Coordinates of k are in the reciprocal axes of the conventional cell.", "The remaining notes are on the crystal's structure and ground state.", "The gap in r²SCAN+rVV10 is typically 20 to 30% too narrow, by our tests."], "values": {"r²SCAN_gap_without_the_coupling_eV": 2.61, "r²SCAN_gap_with_the_coupling_eV": 2.54, "valence_top_at": "near k = (0.46, 0, −0.67)", "conduction_bottom_at": "Γ", "valence_spin_splitting_meV": 0, "valence_spin_splitting_coefficient_α_eV_Å": 0, "conduction_spin_splitting_meV": 0, "conduction_spin_splitting_coefficient_α_eV_Å": 0}, "structure": {"cell": {"a": 8.586, "b": 13.561, "c": 11.178, "beta": 127.41}, "sites": [["K", "4e", 0.1342, 0.1161, 0.4762], ["K", "4e", 0.1623, 0.0937, 0.8965], ["K", "4e", 0.3761, 0.6855, 0.5849], ["Al", "4e", 0.4357, 0.0639, 0.3369], ["Te", "4e", 0.1416, 0.1857, 0.1838], ["Te", "4e", 0.3366, 0.6133, 0.87], ["Te", "4e", 0.3661, 0.5574, 0.2677]], "relaxed_in": "r²SCAN+rVV10", "starting_structure": "a calculated one from the Materials Project"}, "ground_state": {"method": "r²SCAN+rVV10", "program": "dft", "energy_above_hull_meV_per_atom": 0, "magnetic_order": "none"}, "notes_on_the_results": {"notes": ["Without the coupling, neither edge is a threefold level that lies clear of the other bands, so no split-off energy is given."]}, "run_times": {"this_property": ["r²SCAN single point (28 atoms, 12 k-points): 36 s on 4 vCPUs (AMD EPYC).", "r²SCAN single point (28 atoms, 48 k-points): 19 s on 16 vCPUs (AMD EPYC).", "r²SCAN single point with band energies, 2 runs (28 atoms, 12 k-points): 33 s (bands at 35 k-points) and 57 s (bands at 79 k-points) on 16 vCPUs (AMD EPYC).", "r²SCAN+SOC single point with band energies (28 atoms, 12 k-points, with a search for the band edges over many further k-points): 51 s on 16 vCPUs (AMD EPYC).", "Together these used 45 vCPU-minutes."]}}